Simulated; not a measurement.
{"formula": "CaPtAs", "space_group": "I4_1md", "property": "Raman spectrum", "method": {"name": "harmonic modes at Γ, from force constants by perturbation theory in r²SCAN", "program": "The DFT code, with our own scripts for the modes and their symmetries", "known_error": "In our tests on 8 metals, half of 23 measured Raman lines were met within 2.1%, but three were 13 to 15% off."}, "notes": ["Only a few kinds of bond are examined in naming a mode's motion, so it may also stretch others.", "The lines' areas aren't calculated.", "The k-points can move a metal's low modes far: in our tests a denser mesh raised one by half in one metal, and made a large imaginary one real in another.", "The values leave out spin–orbit coupling."], "caution": "Some of these results are doubtful; see the notes after them.", "structure": {"cell": {"a": 4.193, "c": 43.923}, "sites": [["Ca", "4a", 0, 0, 0], ["Ca", "4a", 0, 0, 0.1663], ["Ca", "4a", 0, 0, 0.3328], ["Pt", "4a", 0, 0, 0.5276], ["Pt", "4a", 0, 0, 0.6936], ["Pt", "4a", 0, 0, 0.8613], ["As", "4a", 0, 0, 0.4721], ["As", "4a", 0, 0, 0.6385], ["As", "4a", 0, 0, 0.8057]], "relaxed_in": "r²SCAN", "starting_structure": "a calculated one from the Materials Project"}, "values": {"lines_allowed_by_symmetry": 34, "strongest_line_cm-1": null, "strongest_line_percent_of_area": null, "strongest_line_efficiency_1e-9_per_cm_per_sr": null, "total_efficiency_1e-9_per_cm_per_sr": null, "lines": [{"frequency_cm-1": 29, "symmetry": "E", "kinetic_energy_and_motion": "Pt 66%, As 24%"}, {"frequency_cm-1": 31, "symmetry": "E", "kinetic_energy_and_motion": "Pt 64%, As 25%"}, {"frequency_cm-1": 49, "symmetry": "E", "kinetic_energy_and_motion": "Pt 75%, As 21%"}, {"frequency_cm-1": 55, "symmetry": "E", "kinetic_energy_and_motion": "Pt 74%, As 21%"}, {"frequency_cm-1": 64, "symmetry": "E", "kinetic_energy_and_motion": "Pt 79%, As 20%"}, {"frequency_cm-1": 67, "symmetry": "B1", "kinetic_energy_and_motion": "Pt 74%, As 20%"}, {"frequency_cm-1": 69, "symmetry": "B1", "kinetic_energy_and_motion": "Pt 74%, As 20%"}, {"frequency_cm-1": 78, "symmetry": "E", "kinetic_energy_and_motion": "As 72%, Pt 23%"}, {"frequency_cm-1": 88, "symmetry": "E", "kinetic_energy_and_motion": "As 58%, Pt 35%"}, {"frequency_cm-1": 92, "symmetry": "E", "kinetic_energy_and_motion": "As 61%, Pt 30%"}, {"frequency_cm-1": 101, "symmetry": "A1", "kinetic_energy_and_motion": "Pt 89%"}, {"frequency_cm-1": 105, "symmetry": "A1", "kinetic_energy_and_motion": "Pt 89%"}, {"frequency_cm-1": 111, "symmetry": "B1", "kinetic_energy_and_motion": "Pt 86%"}, {"frequency_cm-1": 130, "symmetry": "E", "kinetic_energy_and_motion": "Ca 92%"}, {"frequency_cm-1": 134, "symmetry": "E", "kinetic_energy_and_motion": "Ca 88%"}, {"frequency_cm-1": 136, "symmetry": "A1", "kinetic_energy_and_motion": "Ca 86%"}, {"frequency_cm-1": 139, "symmetry": "B1", "kinetic_energy_and_motion": "Ca 92%"}, {"frequency_cm-1": 140, "symmetry": "B1", "kinetic_energy_and_motion": "Ca 92%"}, {"frequency_cm-1": 152, "symmetry": "E", "kinetic_energy_and_motion": "Ca 91%"}, {"frequency_cm-1": 154, "symmetry": "A1", "kinetic_energy_and_motion": "Ca 93%"}, {"frequency_cm-1": 158, "symmetry": "A1", "kinetic_energy_and_motion": "Ca 96%"}, {"frequency_cm-1": 159, "symmetry": "E", "kinetic_energy_and_motion": "Ca 86%"}, {"frequency_cm-1": 167, "symmetry": "B1", "kinetic_energy_and_motion": "Ca 87%"}, {"frequency_cm-1": 169, "symmetry": "E", "kinetic_energy_and_motion": "Ca 86%"}, {"frequency_cm-1": 175, "symmetry": "E", "kinetic_energy_and_motion": "Ca 82%, As 16%"}, {"frequency_cm-1": 222, "symmetry": "A1", "kinetic_energy_and_motion": "As 84%; stretches Pt–As"}, {"frequency_cm-1": 223, "symmetry": "B1", "kinetic_energy_and_motion": "As 79%, Pt 19%; stretches Pt–As"}, {"frequency_cm-1": 227, "symmetry": "A1", "kinetic_energy_and_motion": "As 83%; stretches Pt–As"}, {"frequency_cm-1": 227, "symmetry": "B1", "kinetic_energy_and_motion": "As 88%; stretches Pt–As"}, {"frequency_cm-1": 231, "symmetry": "E", "kinetic_energy_and_motion": "As 75%, Pt 22%; stretches Pt–As"}, {"frequency_cm-1": 236, "symmetry": "E", "kinetic_energy_and_motion": "As 77%, Pt 20%; stretches Pt–As"}, {"frequency_cm-1": 239, "symmetry": "B1", "kinetic_energy_and_motion": "As 85%; stretches Pt–As"}, {"frequency_cm-1": 239, "symmetry": "A1", "kinetic_energy_and_motion": "As 84%; stretches Pt–As"}, {"frequency_cm-1": 247, "symmetry": "E", "kinetic_energy_and_motion": "As 76%, Pt 21%; stretches Pt–As"}], "optical_modes_by_where_symmetry_allows_them": {"Raman": "9B1", "Raman and infrared": "8A1 + 17E"}}, "ground_state": {"method": "r²SCAN", "program": "dft", "energy_above_hull_meV_per_atom": 7, "magnetic_order": "none"}, "notes_on_the_results": {"notes": ["In r²SCAN the crystal has no gap, so any laser would be in resonance.", "A separate calculation of its harmonic spectrum, by frozen waves, found no imaginary mode at its own wavevectors.", "The remaining notes are on the crystal's structure and ground state.", "The crystal lies 7 meV per atom above another structure of this formula, one from Alexandria in space group I4_1md too but with its atoms arranged differently."]}, "run_times": {"this_property": ["r²SCAN DFPT Γ-point phonons with their ground state (18 atoms, 288 k-points): 5.0 h on 16 vCPUs (Intel Xeon)."]}}